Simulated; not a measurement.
{"material": "amorphous Al₀.₈Mg₀.₂O₁.₄ on 4H-SiC", "family": "amorphous insulators on GaN and silicon carbide", "design": {"channel": "4H-SiC", "host": "Al", "guest": "Mg", "share": 0.2, "nitrogen": 0}, "what": "one periodic stack of amorphous Al₀.₈Mg₀.₂O₁.₄ and 4H-SiC(0001), with two interfaces", "formula": "Al40Mg10C120H24O82Si120", "method": "Quenched from the melt with the learned potential PET-MAD, and partly relaxed in r²SCAN with the channel's inner planes held. The barriers use this stack's line-up, HSE06 edges for the channel, and dielectric-dependent PBE0 edges for the vibrating glass. The channel is two mirrored halves, whose backs are capped with hydrogen and face each other across a gap.", "check_against_measurements": {"summary": "Barriers for holes were compared with 18 photoemission values from three groups, mostly of simple oxides on GaN. A change of insulator within one group's values was 0.63 eV off, against 1.03 eV for predicting no change, but among the metal oxides alone it was hardly better than predicting no change. Barriers for electrons failed the same check (1.6 eV off, no better than no change), and oxynitrides, the interface's own dipole and the other properties are unchecked.", "properties": {"barrier for holes": {"bar": "missed, with an error in a change of 0.63 eV, where 0.5 was allowed and predicting no change gives 1.03", "least_change_taken_as_resolved": "0.65 eV"}}, "failed": {"barrier for electrons": "an error in a change of 1.63 eV, against a bar of 0.50 and 1.60 for predicting no change"}}, "known_limit": "Against 12 measured cases on GaN and SiC, ten of this method's conduction edges were within about 0.8 eV, as often high as low. MgO's was about 3 eV too low, and that of an oxide of Al and Ti 1.5 eV too high. So a change in the barrier for electrons between insulators was no better than predicting none.", "caveats": ["By our own rule, a cell is partly crystallised if its cations' strongest Bragg peak is over half a perfect crystal's. Glassy ones have 0.15 to 0.4 of it, and some lie between.", "The hybrid's gaps of these glasses can miss those of real films by about 2 eV either way. Silica's is 9.9 eV against a measured 8.9 (Afanas'ev and Stesmans, 2000), and MgO's barriers on GaN are 2.3 eV for holes and 0.1 for electrons, against a measured 1.2 and 2.8 (Supardan and colleagues, 2019)."], "against_photoemission": "This very pair wasn't compared. In the check's Al₂O₃ on 4H-SiC, the insulator's conduction edge over the channel's valence edge is 0.82 eV below one group's measured value, and the barrier for holes is 0.71 eV above one group's measured value. This design may miss by another amount.", "quench_ps": 13.8, "partly_crystallised": false, "strongest_bragg_peak_of_the_cations": 0.241, "barriers_ev": {"electrons": 1.221, "holes": 2.624}, "r2scan_gap_at_one_k_point_ev": 2.788, "largest_force_left_ev_angstrom": 0.121, "structure_from_learned_potential": {"lattice_angstrom": [[9.228, 5.328, 0.0], [-9.228, 5.328, 0.0], [0.0, 0.0, 44.532]], "sites_fractional": [["Si", 0.9972, 0.4978, 0.6145], ["Si", 0.1612, 0.8286, 0.613], ["Si", 0.9975, 0.0036, 0.6161], ["Si", 0.1655, 0.3347, 0.6168], ["Si", 0.3315, 0.6658, 0.6144], ["Si", 0.3273, 0.1627, 0.614], ["Si", 0.4963, 0.5006, 0.617], ["Si", 0.6686, 0.8365, 0.6157], ["Si", 0.4913, 0.9931, 0.6159], ["Si", 0.661, 0.3321, 0.6174], ["Si", 0.8317, 0.6649, 0.6146], ["Si", 0.8345, 0.17, 0.6162], ["C", 0.1629, 0.6646, 0.6003], ["C", 0.3285, 0.997, 0.6007], ["C", 0.1636, 0.1677, 0.6016], ["C", 0.3312, 0.4975, 0.6015], ["C", 0.5009, 0.8335, 0.6013], ["C", 0.4948, 0.3325, 0.6021], ["C", 0.6645, 0.6661, 0.6025], ["C", 0.8326, 0.0025, 0.6014], ["C", 0.6627, 0.1642, 0.6034], ["C", 0.8302, 0.4979, 0.6014], ["C", 0.9967, 0.8348, 0.6015], ["C", 0.0002, 0.3341, 0.6016], ["Si", 0.1658, 0.6661, 0.5583], ["Si", 0.3328, 0.9995, 0.5583], ["Si", 0.166, 0.1672, 0.5589], ["Si", 0.3329, 0.4988, 0.5591], ["Si", 0.5008, 0.8338, 0.5589], ["Si", 0.4991, 0.3336, 0.5593], ["Si", 0.6658, 0.6663, 0.5592], ["Si", 0.833, 0.0005, 0.5589], ["Si", 0.6659, 0.1661, 0.5598], ["Si", 0.8326, 0.4994, 0.5589], ["Si", 0.9992, 0.8338, 0.5587], ["Si", 0.0003, 0.3335, 0.5589], ["C", 0.1667, 0.5, 0.5448], ["C", 0.3333, 0.8333, 0.5448], ["C", 0.1667, 1.0, 0.5448], ["C", 0.3333, 0.3333, 0.5448], ["C", 0.5, 0.6667, 0.5448], ["C", 0.5, 0.1667, 0.5448], ["C", 0.6667, 0.5, 0.5448], ["C", 0.8333, 0.8333, 0.5448], ["C", 0.6667, 1.0, 0.5448], ["C", 0.8333, 0.3333, 0.5448], ["C", 0.0, 0.6667, 0.5448], ["C", 0.0, 0.1667, 0.5448], ["Si", 0.1667, 0.5, 0.5023], ["Si", 0.3333, 0.8333, 0.5023], ["Si", 0.1667, 1.0, 0.5023], ["Si", 0.3333, 0.3333, 0.5023], ["Si", 0.5, 0.6667, 0.5023], ["Si", 0.5, 0.1667, 0.5023], ["Si", 0.6667, 0.5, 0.5023], ["Si", 0.8333, 0.8333, 0.5023], ["Si", 0.6667, 1.0, 0.5023], ["Si", 0.8333, 0.3333, 0.5023], ["Si", 0.0, 0.6667, 0.5023], ["Si", 0.0, 0.1667, 0.5023], ["C", 0.1667, 0.6667, 0.4881], ["C", 0.3333, 0.0, 0.4881], ["C", 0.1667, 0.1667, 0.4881], ["C", 0.3333, 0.5, 0.4881], ["C", 0.5, 0.8333, 0.4881], ["C", 0.5, 0.3333, 0.4881], ["C", 0.6667, 0.6667, 0.4881], ["C", 0.8333, 0.0, 0.4881], ["C", 0.6667, 0.1667, 0.4881], ["C", 0.8333, 0.5, 0.4881], ["C", 0.0, 0.8333, 0.4881], ["C", 0.0, 0.3333, 0.4881], ["Si", 0.1667, 0.6667, 0.4458], ["Si", 0.3333, 0.0, 0.4458], ["Si", 0.1667, 0.1667, 0.4458], ["Si", 0.3333, 0.5, 0.4458], ["Si", 0.5, 0.8333, 0.4458], ["Si", 0.5, 0.3333, 0.4458], ["Si", 0.6667, 0.6667, 0.4458], ["Si", 0.8333, 0.0, 0.4458], ["Si", 0.6667, 0.1667, 0.4458], ["Si", 0.8333, 0.5, 0.4458], ["Si", 0.0, 0.8333, 0.4458], ["Si", 0.0, 0.3333, 0.4458], ["C", 1.0, 0.5, 0.4318], ["C", 0.1667, 0.8333, 0.4318], ["C", 0.0, 0.0, 0.4318], ["C", 0.1667, 0.3333, 0.4318], ["C", 0.3333, 0.6667, 0.4318], ["C", 0.3333, 0.1667, 0.4318], ["C", 0.5, 0.5, 0.4318], ["C", 0.6667, 0.8333, 0.4318], ["C", 0.5, 1.0, 0.4318], ["C", 0.6667, 0.3333, 0.4318], ["C", 0.8333, 0.6667, 0.4318], ["C", 0.8333, 0.1667, 0.4318], ["Si", 1.0, 0.5, 0.3892], ["Si", 0.1667, 0.8333, 0.3892], ["Si", 0.0, 0.0, 0.3892], ["Si", 0.1667, 0.3333, 0.3892], ["Si", 0.3333, 0.6667, 0.3892], ["Si", 0.3333, 0.1667, 0.3892], ["Si", 0.5, 0.5, 0.3892], ["Si", 0.6667, 0.8333, 0.3892], ["Si", 0.5, 1.0, 0.3892], ["Si", 0.6667, 0.3333, 0.3892], ["Si", 0.8333, 0.6667, 0.3892], ["Si", 0.8333, 0.1667, 0.3892], ["C", 0.1667, 0.6667, 0.3751], ["C", 0.3333, 0.0, 0.3751], ["C", 0.1667, 0.1667, 0.3751], ["C", 0.3333, 0.5, 0.3751], ["C", 0.5, 0.8333, 0.3751], ["C", 0.5, 0.3333, 0.3751], ["C", 0.6667, 0.6667, 0.3751], ["C", 0.8333, 0.0, 0.3751], ["C", 0.6667, 0.1667, 0.3751], ["C", 0.8333, 0.5, 0.3751], ["C", 0.0, 0.8333, 0.3751], ["C", 0.0, 0.3333, 0.3751], ["H", 0.1667, 0.6667, 0.351], ["H", 0.3333, 0.0, 0.351], ["H", 0.1667, 0.1667, 0.351], ["H", 0.3333, 0.5, 0.351], ["H", 0.5, 0.8333, 0.351], ["H", 0.5, 0.3333, 0.351], ["H", 0.6667, 0.6667, 0.351], ["H", 0.8333, 0.0, 0.351], ["H", 0.6667, 0.1667, 0.351], ["H", 0.8333, 0.5, 0.351], ["H", 0.0, 0.8333, 0.351], ["H", 0.0, 0.3333, 0.351], ["Si", 0.0062, 0.5079, 0.999], ["Si", 0.1723, 0.838, 0.0022], ["Si", 0.0046, 0.004, 0.9996], ["Si", 0.1691, 0.3399, 0.0007], ["Si", 0.3372, 0.6725, 0.0009], ["Si", 0.3355, 0.1711, 0.0007], ["Si", 0.5017, 0.5051, 0.0007], ["Si", 0.6709, 0.8337, 0.9975], ["Si", 0.5039, 0.0093, 0.9985], ["Si", 0.6667, 0.3406, 0.9991], ["Si", 0.8405, 0.6762, 0.9992], ["Si", 0.8317, 0.1743, 0.9971], ["C", 0.1701, 0.6708, 0.0149], ["C", 0.3377, 0.0057, 0.0145], ["C", 0.1692, 0.1726, 0.014], ["C", 0.3359, 0.5053, 0.0147], ["C", 0.5052, 0.8409, 0.0123], ["C", 0.5012, 0.3382, 0.0141], ["C", 0.6699, 0.6691, 0.0139], ["C", 0.8355, 0.0061, 0.0116], ["C", 0.6683, 0.1734, 0.0132], ["C", 0.8367, 0.5051, 0.0125], ["C", 0.0053, 0.8391, 0.0149], ["C", 0.0002, 0.3372, 0.0129], ["Si", 0.1669, 0.6669, 0.057], ["Si", 0.3344, 0.0009, 0.0568], ["Si", 0.1669, 0.1675, 0.0566], ["Si", 0.3339, 0.5009, 0.0569], ["Si", 0.5014, 0.8352, 0.0557], ["Si", 0.5004, 0.3342, 0.0566], ["Si", 0.6674, 0.6672, 0.0563], ["Si", 0.8334, 0.0013, 0.0553], ["Si", 0.6671, 0.1676, 0.056], ["Si", 0.8339, 0.5008, 0.0558], ["Si", 0.0006, 0.8342, 0.0568], ["Si", 0.9993, 0.3335, 0.056], ["C", 0.1667, 0.5, 0.0706], ["C", 0.3333, 0.8333, 0.0706], ["C", 0.1667, 1.0, 0.0706], ["C", 0.3333, 0.3333, 0.0706], ["C", 0.5, 0.6667, 0.0706], ["C", 0.5, 0.1667, 0.0706], ["C", 0.6667, 0.5, 0.0706], ["C", 0.8333, 0.8333, 0.0706], ["C", 0.6667, 1.0, 0.0706], ["C", 0.8333, 0.3333, 0.0706], ["C", 0.0, 0.6667, 0.0706], ["C", 0.0, 0.1667, 0.0706], ["Si", 0.1667, 0.5, 0.1131], ["Si", 0.3333, 0.8333, 0.1131], ["Si", 0.1667, 1.0, 0.1131], ["Si", 0.3333, 0.3333, 0.1131], ["Si", 0.5, 0.6667, 0.1131], ["Si", 0.5, 0.1667, 0.1131], ["Si", 0.6667, 0.5, 0.1131], ["Si", 0.8333, 0.8333, 0.1131], ["Si", 0.6667, 1.0, 0.1131], ["Si", 0.8333, 0.3333, 0.1131], ["Si", 0.0, 0.6667, 0.1131], ["Si", 0.0, 0.1667, 0.1131], ["C", 0.1667, 0.6667, 0.1272], ["C", 0.3333, 0.0, 0.1272], ["C", 0.1667, 0.1667, 0.1272], ["C", 0.3333, 0.5, 0.1272], ["C", 0.5, 0.8333, 0.1272], ["C", 0.5, 0.3333, 0.1272], ["C", 0.6667, 0.6667, 0.1272], ["C", 0.8333, 0.0, 0.1272], ["C", 0.6667, 0.1667, 0.1272], ["C", 0.8333, 0.5, 0.1272], ["C", 0.0, 0.8333, 0.1272], ["C", 0.0, 0.3333, 0.1272], ["Si", 0.1667, 0.6667, 0.1696], ["Si", 0.3333, 0.0, 0.1696], ["Si", 0.1667, 0.1667, 0.1696], ["Si", 0.3333, 0.5, 0.1696], ["Si", 0.5, 0.8333, 0.1696], ["Si", 0.5, 0.3333, 0.1696], ["Si", 0.6667, 0.6667, 0.1696], ["Si", 0.8333, 0.0, 0.1696], ["Si", 0.6667, 0.1667, 0.1696], ["Si", 0.8333, 0.5, 0.1696], ["Si", 0.0, 0.8333, 0.1696], ["Si", 0.0, 0.3333, 0.1696], ["C", 1.0, 0.5, 0.1836], ["C", 0.1667, 0.8333, 0.1836], ["C", 0.0, 0.0, 0.1836], ["C", 0.1667, 0.3333, 0.1836], ["C", 0.3333, 0.6667, 0.1836], ["C", 0.3333, 0.1667, 0.1836], ["C", 0.5, 0.5, 0.1836], ["C", 0.6667, 0.8333, 0.1836], ["C", 0.5, 1.0, 0.1836], ["C", 0.6667, 0.3333, 0.1836], ["C", 0.8333, 0.6667, 0.1836], ["C", 0.8333, 0.1667, 0.1836], ["Si", 1.0, 0.5, 0.2262], ["Si", 0.1667, 0.8333, 0.2262], ["Si", 0.0, 0.0, 0.2262], ["Si", 0.1667, 0.3333, 0.2262], ["Si", 0.3333, 0.6667, 0.2262], ["Si", 0.3333, 0.1667, 0.2262], ["Si", 0.5, 0.5, 0.2262], ["Si", 0.6667, 0.8333, 0.2262], ["Si", 0.5, 1.0, 0.2262], ["Si", 0.6667, 0.3333, 0.2262], ["Si", 0.8333, 0.6667, 0.2262], ["Si", 0.8333, 0.1667, 0.2262], ["C", 0.1667, 0.6667, 0.2403], ["C", 0.3333, 0.0, 0.2403], ["C", 0.1667, 0.1667, 0.2403], ["C", 0.3333, 0.5, 0.2403], ["C", 0.5, 0.8333, 0.2403], ["C", 0.5, 0.3333, 0.2403], ["C", 0.6667, 0.6667, 0.2403], ["C", 0.8333, 0.0, 0.2403], ["C", 0.6667, 0.1667, 0.2403], ["C", 0.8333, 0.5, 0.2403], ["C", 0.0, 0.8333, 0.2403], ["C", 0.0, 0.3333, 0.2403], ["H", 0.1667, 0.6667, 0.2644], ["H", 0.3333, 0.0, 0.2644], ["H", 0.1667, 0.1667, 0.2644], ["H", 0.3333, 0.5, 0.2644], ["H", 0.5, 0.8333, 0.2644], ["H", 0.5, 0.3333, 0.2644], ["H", 0.6667, 0.6667, 0.2644], ["H", 0.8333, 0.0, 0.2644], ["H", 0.6667, 0.1667, 0.2644], ["H", 0.8333, 0.5, 0.2644], ["H", 0.0, 0.8333, 0.2644], ["H", 0.0, 0.3333, 0.2644], ["Al", 0.4666, 0.8217, 0.822], ["O", 0.3003, 0.623, 0.7602], ["Al", 0.3281, 0.5078, 0.9435], ["O", 0.673, 0.8134, 0.9621], ["Al", 0.6078, 0.4373, 0.7385], ["O", 0.3541, 0.3783, 0.9174], ["O", 0.6799, 0.5457, 0.9183], ["O", 0.1565, 0.9888, 0.7006], ["O", 0.5706, 0.4923, 0.8504], ["O", 0.9955, 0.1695, 0.6984], ["O", 0.0334, 0.5596, 0.7591], ["Al", 0.6028, 0.3625, 0.8326], ["O", 0.1716, 0.0093, 0.8094], ["Al", 0.1466, 0.1596, 0.6783], ["O", 0.8262, 0.3637, 0.9121], ["O", 0.845, 0.6679, 0.6522], ["O", 0.8167, 0.0977, 0.7522], ["Mg", 0.1748, 0.1757, 0.9397], ["Al", 0.6296, 0.9015, 0.8854], ["O", 0.0304, 0.5225, 0.9624], ["O", 0.1899, 0.8394, 0.9646], ["Al", 0.0627, 0.8489, 0.7317], ["O", 0.4666, 0.834, 0.8621], ["O", 0.2098, 0.5473, 0.9173], ["Al", 0.3357, 0.0096, 0.9424], ["O", 0.8632, 0.8092, 0.8199], ["Al", 0.1702, 0.678, 0.9402], ["O", 0.0225, 0.699, 0.9177], ["O", 0.671, 0.7591, 0.8549], ["O", 0.4263, 0.237, 0.8194], ["O", 0.6928, 0.8479, 0.6529], ["O", 0.3073, 0.1402, 0.6517], ["O", 0.0688, 0.2266, 0.9075], ["O", 0.6472, 0.2564, 0.856], ["O", 0.3037, 0.8319, 0.9139], ["O", 0.0315, 0.6458, 0.8102], ["O", 0.198, 0.2642, 0.7917], ["O", 0.3444, 0.1166, 0.7602], ["O", 0.2143, 0.8269, 0.7438], ["Al", 0.9238, 0.4935, 0.7272], ["O", 0.1795, 0.9877, 0.9203], ["O", 0.3313, 0.8298, 0.7994], ["O", 0.4452, 0.9657, 0.6519], ["Mg", 0.9758, 0.0215, 0.8875], ["Al", 0.6727, 0.2061, 0.9369], ["O", 0.5386, 0.0125, 0.7567], ["O", 0.5463, 0.2825, 0.7165], ["O", 0.5053, 0.2098, 0.9174], ["O", 0.3901, 0.7444, 0.7043], ["Al", 0.054, 0.542, 0.8425], ["O", 0.4013, 0.0182, 0.7019], ["O", 0.1713, 0.6973, 0.8653], ["O", 0.9926, 0.6675, 0.7063], ["Al", 0.9911, 0.3418, 0.6817], ["O", 0.9001, 0.7354, 0.7557], ["O", 0.0254, 0.0026, 0.9633], ["O", 0.6487, 0.3388, 0.962], ["O", 0.162, 0.3307, 0.655], ["Al", 0.7572, 0.6449, 0.8422], ["O", 0.6419, 0.7861, 0.7599], ["Mg", 0.6811, 0.1704, 0.7245], ["Mg", 0.0483, 0.8227, 0.8287], ["O", 0.5568, 0.7466, 0.909], ["Al", 0.2815, 0.9771, 0.6712], ["Al", 0.7947, 0.9313, 0.8314], ["Al", 0.3593, 0.9522, 0.768], ["Al", 0.255, 0.1055, 0.844], ["O", 0.4835, 0.4274, 0.766], ["O", 0.3485, 0.0368, 0.8677], ["O", 0.8656, 0.5936, 0.8649], ["Al", 0.3554, 0.1452, 0.7204], ["Mg", 0.4955, 0.3342, 0.6757], ["O", 0.4839, 0.4965, 0.963], ["Al", 0.0687, 0.0726, 0.7908], ["Mg", 0.813, 0.2301, 0.8741], ["O", 0.3067, 0.2647, 0.7006], ["O", 0.1762, 0.3489, 0.9631], ["O", 0.3294, 0.5369, 0.8704], ["Mg", 0.9983, 0.3504, 0.9345], ["O", 0.3285, 0.6642, 0.6495], ["O", 0.8591, 0.1802, 0.653], ["O", 0.6489, 0.3369, 0.6528], ["Al", 0.6955, 0.7303, 0.9292], ["Al", 0.6621, 0.9589, 0.7696], ["O", 0.0897, 0.9415, 0.8649], ["O", 0.1462, 0.4878, 0.8136], ["Al", 0.9988, 0.8447, 0.9392], ["Al", 0.4932, 0.6041, 0.8504], ["Al", 0.8826, 0.5812, 0.7811], ["O", 0.8699, 0.852, 0.9141], ["O", 0.771, 0.4535, 0.7513], ["Al", 0.9297, 0.0604, 0.7313], ["O", 0.65, 0.9417, 0.8098], ["O", 0.9943, 0.4994, 0.6523], ["Al", 0.4878, 0.9172, 0.6891], ["O", 0.5023, 0.0344, 0.9612], ["O", 0.4511, 0.6508, 0.8153], ["Al", 0.7567, 0.7535, 0.7377], ["O", 0.6333, 0.0727, 0.9011], ["O", 0.8042, 0.0237, 0.8675], ["O", 0.8194, 0.1976, 0.9601], ["O", 0.652, 0.5936, 0.7159], ["Al", 0.5267, 0.3839, 0.9346], ["O", 0.8613, 0.7035, 0.9634], ["O", 0.3266, 0.6586, 0.964], ["O", 0.7414, 0.5077, 0.8099], ["Al", 0.3622, 0.2634, 0.7848], ["Al", 0.8451, 0.5475, 0.9041], ["Al", 0.8163, 0.012, 0.6758], ["O", 0.1481, 0.8171, 0.6515], ["Al", 0.2354, 0.662, 0.7278], ["Al", 0.9929, 0.6553, 0.6677], ["O", 0.8342, 0.8917, 0.709], ["Al", 0.2282, 0.3567, 0.8867], ["O", 0.2016, 0.2467, 0.8534], ["O", 0.9981, 0.022, 0.6532], ["Mg", 0.3146, 0.5419, 0.6805], ["Al", 0.1785, 0.6252, 0.7873], ["Mg", 0.4611, 0.6035, 0.7736], ["Mg", 0.6843, 0.6759, 0.6746], ["Al", 0.5223, 0.1356, 0.8825], ["O", 0.855, 0.3374, 0.7057], ["O", 0.0386, 0.0138, 0.7527], ["O", 0.9956, 0.3572, 0.8543], ["O", 0.9537, 0.1016, 0.8153], ["Al", 0.0965, 0.2998, 0.8251], ["O", 0.3345, 0.1642, 0.9635], ["O", 0.6716, 0.0188, 0.6955], ["O", 0.5007, 0.5096, 0.6548], ["Al", 0.3174, 0.6924, 0.887], ["O", 0.1353, 0.4995, 0.7036], ["Al", 0.1845, 0.8715, 0.8883]]}, "structure_after_r2scan": {"lattice_angstrom": [[9.228, 5.328, 0.0], [-9.228, 5.328, 0.0], [0.0, 0.0, 44.532]], "sites_fractional": [["Si", 0.9959, 0.4952, 0.614], ["Si", 0.1602, 0.8243, 0.6128], ["Si", 0.9975, 0.9999, 0.6156], ["Si", 0.1633, 0.3339, 0.6169], ["Si", 0.3317, 0.6654, 0.6145], ["Si", 0.3247, 0.1571, 0.6149], ["Si", 0.4953, 0.498, 0.6178], ["Si", 0.6688, 0.8337, 0.6157], ["Si", 0.4933, 0.9916, 0.6154], ["Si", 0.6598, 0.3301, 0.618], ["Si", 0.8305, 0.6627, 0.615], ["Si", 0.8349, 0.1681, 0.6157], ["C", 0.1624, 0.6616, 0.5999], ["C", 0.3284, 0.9938, 0.6007], ["C", 0.1635, 0.1665, 0.602], ["C", 0.331, 0.4966, 0.6019], ["C", 0.5016, 0.8317, 0.601], ["C", 0.4927, 0.3289, 0.6028], ["C", 0.6637, 0.6632, 0.6026], ["C", 0.8325, 0.0001, 0.6012], ["C", 0.6632, 0.1634, 0.6034], ["C", 0.8289, 0.496, 0.6015], ["C", 0.9964, 0.8318, 0.6013], ["C", 0.9988, 0.3323, 0.601], ["Si", 0.1658, 0.6655, 0.5582], ["Si", 0.3326, 0.999, 0.5585], ["Si", 0.1663, 0.1673, 0.5592], ["Si", 0.333, 0.4987, 0.5593], ["Si", 0.5011, 0.8334, 0.5589], ["Si", 0.4984, 0.3328, 0.5597], ["Si", 0.6656, 0.6656, 0.5594], ["Si", 0.833, 0.0001, 0.5589], ["Si", 0.6661, 0.166, 0.5598], ["Si", 0.8322, 0.499, 0.5591], ["Si", 0.9991, 0.8332, 0.5587], ["Si", 0.0002, 0.3333, 0.5587], ["C", 0.1667, 0.5, 0.5448], ["C", 0.3333, 0.8333, 0.5448], ["C", 0.1667, 1.0, 0.5448], ["C", 0.3333, 0.3333, 0.5448], ["C", 0.5, 0.6667, 0.5448], ["C", 0.5, 0.1667, 0.5448], ["C", 0.6667, 0.5, 0.5448], ["C", 0.8333, 0.8333, 0.5448], ["C", 0.6667, 1.0, 0.5448], ["C", 0.8333, 0.3333, 0.5448], ["C", 0.0, 0.6667, 0.5448], ["C", 0.0, 0.1667, 0.5448], ["Si", 0.1667, 0.5, 0.5023], ["Si", 0.3333, 0.8333, 0.5023], ["Si", 0.1667, 1.0, 0.5023], ["Si", 0.3333, 0.3333, 0.5023], ["Si", 0.5, 0.6667, 0.5023], ["Si", 0.5, 0.1667, 0.5023], ["Si", 0.6667, 0.5, 0.5023], ["Si", 0.8333, 0.8333, 0.5023], ["Si", 0.6667, 1.0, 0.5023], ["Si", 0.8333, 0.3333, 0.5023], ["Si", 0.0, 0.6667, 0.5023], ["Si", 0.0, 0.1667, 0.5023], ["C", 0.1667, 0.6667, 0.4881], ["C", 0.3333, 0.0, 0.4881], ["C", 0.1667, 0.1667, 0.4881], ["C", 0.3333, 0.5, 0.4881], ["C", 0.5, 0.8333, 0.4881], ["C", 0.5, 0.3333, 0.4881], ["C", 0.6667, 0.6667, 0.4881], ["C", 0.8333, 0.0, 0.4881], ["C", 0.6667, 0.1667, 0.4881], ["C", 0.8333, 0.5, 0.4881], ["C", 0.0, 0.8333, 0.4881], ["C", 0.0, 0.3333, 0.4881], ["Si", 0.1667, 0.6667, 0.4458], ["Si", 0.3333, 0.0, 0.4458], ["Si", 0.1667, 0.1667, 0.4458], ["Si", 0.3333, 0.5, 0.4458], ["Si", 0.5, 0.8333, 0.4458], ["Si", 0.5, 0.3333, 0.4458], ["Si", 0.6667, 0.6667, 0.4458], ["Si", 0.8333, 0.0, 0.4458], ["Si", 0.6667, 0.1667, 0.4458], ["Si", 0.8333, 0.5, 0.4458], ["Si", 0.0, 0.8333, 0.4458], ["Si", 0.0, 0.3333, 0.4458], ["C", 1.0, 0.5, 0.4318], ["C", 0.1667, 0.8333, 0.4318], ["C", 0.0, 0.0, 0.4318], ["C", 0.1667, 0.3333, 0.4318], ["C", 0.3333, 0.6667, 0.4318], ["C", 0.3333, 0.1667, 0.4318], ["C", 0.5, 0.5, 0.4318], ["C", 0.6667, 0.8333, 0.4318], ["C", 0.5, 1.0, 0.4318], ["C", 0.6667, 0.3333, 0.4318], ["C", 0.8333, 0.6667, 0.4318], ["C", 0.8333, 0.1667, 0.4318], ["Si", 1.0, 0.5, 0.3892], ["Si", 0.1667, 0.8333, 0.3892], ["Si", 0.0, 0.0, 0.3892], ["Si", 0.1667, 0.3333, 0.3892], ["Si", 0.3333, 0.6667, 0.3892], ["Si", 0.3333, 0.1667, 0.3892], ["Si", 0.5, 0.5, 0.3892], ["Si", 0.6667, 0.8333, 0.3892], ["Si", 0.5, 1.0, 0.3892], ["Si", 0.6667, 0.3333, 0.3892], ["Si", 0.8333, 0.6667, 0.3892], ["Si", 0.8333, 0.1667, 0.3892], ["C", 0.1667, 0.6667, 0.3751], ["C", 0.3333, 0.0, 0.3751], ["C", 0.1667, 0.1667, 0.3751], ["C", 0.3333, 0.5, 0.3751], ["C", 0.5, 0.8333, 0.3751], ["C", 0.5, 0.3333, 0.3751], ["C", 0.6667, 0.6667, 0.3751], ["C", 0.8333, 0.0, 0.3751], ["C", 0.6667, 0.1667, 0.3751], ["C", 0.8333, 0.5, 0.3751], ["C", 0.0, 0.8333, 0.3751], ["C", 0.0, 0.3333, 0.3751], ["H", 0.1667, 0.6667, 0.351], ["H", 0.3333, 0.0, 0.351], ["H", 0.1667, 0.1667, 0.351], ["H", 0.3333, 0.5, 0.351], ["H", 0.5, 0.8333, 0.351], ["H", 0.5, 0.3333, 0.351], ["H", 0.6667, 0.6667, 0.351], ["H", 0.8333, 0.0, 0.351], ["H", 0.6667, 0.1667, 0.351], ["H", 0.8333, 0.5, 0.351], ["H", 0.0, 0.8333, 0.351], ["H", 0.0, 0.3333, 0.351], ["Si", 0.0056, 0.5048, 0.9991], ["Si", 0.1721, 0.8349, 0.0021], ["Si", 0.0044, 0.0005, 1.0], ["Si", 0.1685, 0.3367, 0.0007], ["Si", 0.3365, 0.6688, 0.0006], ["Si", 0.3356, 0.1698, 0.0015], ["Si", 0.5013, 0.5023, 0.0007], ["Si", 0.6709, 0.8309, 0.9977], ["Si", 0.5036, 0.0056, 0.9991], ["Si", 0.6663, 0.3369, 0.9994], ["Si", 0.8395, 0.6726, 0.9997], ["Si", 0.8317, 0.1711, 0.9975], ["C", 0.1701, 0.6683, 0.0149], ["C", 0.3371, 0.0033, 0.0146], ["C", 0.1686, 0.17, 0.0143], ["C", 0.3356, 0.5024, 0.0147], ["C", 0.5045, 0.8375, 0.0124], ["C", 0.5016, 0.3364, 0.0144], ["C", 0.6693, 0.6664, 0.0141], ["C", 0.8355, 0.0035, 0.0118], ["C", 0.6681, 0.1704, 0.0135], ["C", 0.8362, 0.5021, 0.0127], ["C", 0.0051, 0.8359, 0.0151], ["C", 0.0002, 0.3347, 0.013], ["Si", 0.1669, 0.6665, 0.0568], ["Si", 0.3341, 0.0005, 0.0568], ["Si", 0.1667, 0.1671, 0.0566], ["Si", 0.3337, 0.5004, 0.0568], ["Si", 0.5011, 0.8344, 0.0557], ["Si", 0.5006, 0.3341, 0.0567], ["Si", 0.6671, 0.6664, 0.0563], ["Si", 0.8334, 0.0008, 0.0553], ["Si", 0.667, 0.1671, 0.0561], ["Si", 0.8337, 0.5002, 0.0558], ["Si", 0.0006, 0.8336, 0.0568], ["Si", 0.9994, 0.3331, 0.056], ["C", 0.1667, 0.5, 0.0706], ["C", 0.3333, 0.8333, 0.0706], ["C", 0.1667, 1.0, 0.0706], ["C", 0.3333, 0.3333, 0.0706], ["C", 0.5, 0.6667, 0.0706], ["C", 0.5, 0.1667, 0.0706], ["C", 0.6667, 0.5, 0.0706], ["C", 0.8333, 0.8333, 0.0706], ["C", 0.6667, 1.0, 0.0706], ["C", 0.8333, 0.3333, 0.0706], ["C", 0.0, 0.6667, 0.0706], ["C", 0.0, 0.1667, 0.0706], ["Si", 0.1667, 0.5, 0.1131], ["Si", 0.3333, 0.8333, 0.1131], ["Si", 0.1667, 1.0, 0.1131], ["Si", 0.3333, 0.3333, 0.1131], ["Si", 0.5, 0.6667, 0.1131], ["Si", 0.5, 0.1667, 0.1131], ["Si", 0.6667, 0.5, 0.1131], ["Si", 0.8333, 0.8333, 0.1131], ["Si", 0.6667, 1.0, 0.1131], ["Si", 0.8333, 0.3333, 0.1131], ["Si", 0.0, 0.6667, 0.1131], ["Si", 0.0, 0.1667, 0.1131], ["C", 0.1667, 0.6667, 0.1272], ["C", 0.3333, 0.0, 0.1272], ["C", 0.1667, 0.1667, 0.1272], ["C", 0.3333, 0.5, 0.1272], ["C", 0.5, 0.8333, 0.1272], ["C", 0.5, 0.3333, 0.1272], ["C", 0.6667, 0.6667, 0.1272], ["C", 0.8333, 0.0, 0.1272], ["C", 0.6667, 0.1667, 0.1272], ["C", 0.8333, 0.5, 0.1272], ["C", 0.0, 0.8333, 0.1272], ["C", 0.0, 0.3333, 0.1272], ["Si", 0.1667, 0.6667, 0.1696], ["Si", 0.3333, 0.0, 0.1696], ["Si", 0.1667, 0.1667, 0.1696], ["Si", 0.3333, 0.5, 0.1696], ["Si", 0.5, 0.8333, 0.1696], ["Si", 0.5, 0.3333, 0.1696], ["Si", 0.6667, 0.6667, 0.1696], ["Si", 0.8333, 0.0, 0.1696], ["Si", 0.6667, 0.1667, 0.1696], ["Si", 0.8333, 0.5, 0.1696], ["Si", 0.0, 0.8333, 0.1696], ["Si", 0.0, 0.3333, 0.1696], ["C", 1.0, 0.5, 0.1836], ["C", 0.1667, 0.8333, 0.1836], ["C", 0.0, 0.0, 0.1836], ["C", 0.1667, 0.3333, 0.1836], ["C", 0.3333, 0.6667, 0.1836], ["C", 0.3333, 0.1667, 0.1836], ["C", 0.5, 0.5, 0.1836], ["C", 0.6667, 0.8333, 0.1836], ["C", 0.5, 1.0, 0.1836], ["C", 0.6667, 0.3333, 0.1836], ["C", 0.8333, 0.6667, 0.1836], ["C", 0.8333, 0.1667, 0.1836], ["Si", 1.0, 0.5, 0.2262], ["Si", 0.1667, 0.8333, 0.2262], ["Si", 0.0, 0.0, 0.2262], ["Si", 0.1667, 0.3333, 0.2262], ["Si", 0.3333, 0.6667, 0.2262], ["Si", 0.3333, 0.1667, 0.2262], ["Si", 0.5, 0.5, 0.2262], ["Si", 0.6667, 0.8333, 0.2262], ["Si", 0.5, 1.0, 0.2262], ["Si", 0.6667, 0.3333, 0.2262], ["Si", 0.8333, 0.6667, 0.2262], ["Si", 0.8333, 0.1667, 0.2262], ["C", 0.1667, 0.6667, 0.2403], ["C", 0.3333, 0.0, 0.2403], ["C", 0.1667, 0.1667, 0.2403], ["C", 0.3333, 0.5, 0.2403], ["C", 0.5, 0.8333, 0.2403], ["C", 0.5, 0.3333, 0.2403], ["C", 0.6667, 0.6667, 0.2403], ["C", 0.8333, 0.0, 0.2403], ["C", 0.6667, 0.1667, 0.2403], ["C", 0.8333, 0.5, 0.2403], ["C", 0.0, 0.8333, 0.2403], ["C", 0.0, 0.3333, 0.2403], ["H", 0.1667, 0.6667, 0.2644], ["H", 0.3333, 0.0, 0.2644], ["H", 0.1667, 0.1667, 0.2644], ["H", 0.3333, 0.5, 0.2644], ["H", 0.5, 0.8333, 0.2644], ["H", 0.5, 0.3333, 0.2644], ["H", 0.6667, 0.6667, 0.2644], ["H", 0.8333, 0.0, 0.2644], ["H", 0.6667, 0.1667, 0.2644], ["H", 0.8333, 0.5, 0.2644], ["H", 0.0, 0.8333, 0.2644], ["H", 0.0, 0.3333, 0.2644], ["Al", 0.4584, 0.7896, 0.8221], ["O", 0.2987, 0.5904, 0.7588], ["Al", 0.3282, 0.5003, 0.9428], ["O", 0.6745, 0.8092, 0.9625], ["Al", 0.6028, 0.3989, 0.7403], ["O", 0.3511, 0.3617, 0.9178], ["O", 0.6798, 0.5336, 0.9193], ["O", 0.1511, 0.958, 0.7003], ["O", 0.5579, 0.4587, 0.85], ["O", 0.9902, 0.126, 0.6993], ["O", 0.0256, 0.5245, 0.7598], ["Al", 0.5925, 0.3316, 0.8321], ["O", 0.1617, 0.9596, 0.8113], ["Al", 0.1407, 0.1134, 0.6818], ["O", 0.8243, 0.3535, 0.9121], ["O", 0.8433, 0.6636, 0.6525], ["O", 0.8121, 0.0572, 0.7525], ["Mg", 0.1723, 0.1689, 0.9402], ["Al", 0.6176, 0.8809, 0.8871], ["O", 0.0296, 0.5179, 0.9626], ["O", 0.1918, 0.8359, 0.9646], ["Al", 0.0555, 0.8136, 0.7326], ["O", 0.459, 0.8063, 0.8624], ["O", 0.2036, 0.5319, 0.9179], ["Al", 0.3432, 0.0195, 0.9439], ["O", 0.8614, 0.7828, 0.8196], ["Al", 0.1725, 0.6704, 0.9404], ["O", 0.0232, 0.6932, 0.9179], ["O", 0.6614, 0.7253, 0.8535], ["O", 0.4172, 0.2003, 0.8194], ["O", 0.696, 0.8454, 0.6528], ["O", 0.2958, 0.1184, 0.6519], ["O", 0.0652, 0.2096, 0.9074], ["O", 0.6426, 0.2328, 0.8564], ["O", 0.2972, 0.8078, 0.9122], ["O", 0.0226, 0.5992, 0.811], ["O", 0.1831, 0.2102, 0.7919], ["O", 0.3384, 0.0784, 0.7601], ["O", 0.2124, 0.7922, 0.7426], ["Al", 0.9236, 0.4713, 0.7272], ["O", 0.1848, 0.9837, 0.9217], ["O", 0.3226, 0.7914, 0.7987], ["O", 0.4532, 0.9638, 0.6516], ["Mg", 0.9696, 0.0032, 0.8871], ["Al", 0.6752, 0.1999, 0.9373], ["O", 0.5347, 0.9779, 0.7569], ["O", 0.5454, 0.2498, 0.717], ["O", 0.5013, 0.1937, 0.9184], ["O", 0.4138, 0.7282, 0.704], ["Al", 0.0615, 0.4994, 0.84], ["O", 0.3949, 0.9841, 0.702], ["O", 0.1583, 0.6539, 0.8631], ["O", 0.982, 0.6442, 0.7066], ["Al", 0.005, 0.3494, 0.6782], ["O", 0.8927, 0.6922, 0.7573], ["O", 0.0279, 0.9967, 0.9639], ["O", 0.6465, 0.3303, 0.9623], ["O", 0.1555, 0.3398, 0.6546], ["Al", 0.7447, 0.6163, 0.8409], ["O", 0.6361, 0.7465, 0.7615], ["Mg", 0.6982, 0.15, 0.7264], ["Mg", 0.0342, 0.7692, 0.8344], ["O", 0.5565, 0.7273, 0.9102], ["Al", 0.2871, 0.9597, 0.6703], ["Al", 0.7836, 0.8969, 0.8319], ["Al", 0.3545, 0.916, 0.7678], ["Al", 0.2467, 0.0706, 0.8439], ["O", 0.4747, 0.3873, 0.767], ["O", 0.3448, 0.016, 0.8694], ["O", 0.8597, 0.591, 0.8657], ["Al", 0.3578, 0.1148, 0.7207], ["Mg", 0.5033, 0.3369, 0.6793], ["O", 0.4833, 0.4909, 0.963], ["Al", 0.0515, 0.0139, 0.7927], ["Mg", 0.8077, 0.2039, 0.8734], ["O", 0.3046, 0.2335, 0.7018], ["O", 0.1755, 0.3426, 0.9632], ["O", 0.3213, 0.5098, 0.871], ["Mg", 0.0004, 0.3457, 0.9343], ["O", 0.3305, 0.6705, 0.6496], ["O", 0.8648, 0.1789, 0.6523], ["O", 0.6469, 0.3353, 0.6534], ["Al", 0.6981, 0.7193, 0.9307], ["Al", 0.655, 0.9208, 0.7697], ["O", 0.0844, 0.9171, 0.8667], ["O", 0.1446, 0.4437, 0.811], ["Al", 0.0, 0.8373, 0.9403], ["Al", 0.4836, 0.5729, 0.8505], ["Al", 0.8781, 0.5411, 0.7821], ["O", 0.8711, 0.8432, 0.9155], ["O", 0.7654, 0.411, 0.7521], ["Al", 0.9198, 0.0131, 0.7314], ["O", 0.6412, 0.9087, 0.8099], ["O", 0.9924, 0.4948, 0.6518], ["Al", 0.4962, 0.9011, 0.688], ["O", 0.5018, 0.029, 0.9618], ["O", 0.4393, 0.6175, 0.8157], ["Al", 0.7489, 0.7088, 0.7399], ["O", 0.6303, 0.0562, 0.9021], ["O", 0.7898, 0.9922, 0.8679], ["O", 0.8199, 0.1925, 0.9605], ["O", 0.6425, 0.5518, 0.7168], ["Al", 0.5242, 0.3738, 0.9352], ["O", 0.8594, 0.6974, 0.9639], ["O", 0.3247, 0.6516, 0.9638], ["O", 0.733, 0.4764, 0.8101], ["Al", 0.3505, 0.2208, 0.7847], ["Al", 0.8446, 0.5399, 0.9038], ["Al", 0.8264, 0.0156, 0.6736], ["O", 0.1464, 0.8053, 0.651], ["Al", 0.2546, 0.6479, 0.7262], ["Al", 0.9891, 0.6482, 0.6679], ["O", 0.824, 0.8415, 0.7106], ["Al", 0.2249, 0.3288, 0.8859], ["O", 0.1972, 0.2149, 0.8536], ["O", 0.9956, 0.0107, 0.6527], ["Mg", 0.3241, 0.5353, 0.6772], ["Al", 0.174, 0.587, 0.7858], ["Mg", 0.4527, 0.5648, 0.7744], ["Mg", 0.6927, 0.6804, 0.678], ["Al", 0.5191, 0.1174, 0.8833], ["O", 0.8685, 0.319, 0.7052], ["O", 0.0291, 0.9658, 0.7534], ["O", 0.9903, 0.3177, 0.8527], ["O", 0.9449, 0.0617, 0.8164], ["Al", 0.089, 0.2559, 0.8236], ["O", 0.3373, 0.167, 0.9643], ["O", 0.6798, 0.007, 0.6951], ["O", 0.4969, 0.5068, 0.6558], ["Al", 0.3019, 0.6657, 0.8858], ["O", 0.1465, 0.4971, 0.7016], ["Al", 0.184, 0.8648, 0.8914]]}, "definitions": "The barrier for holes is the channel's valence edge less the insulator's, and that for electrons is the insulator's conduction edge less the channel's. By our own rule, the glass's valence edge passes over one filled level for every 20 anions, which in oxides usually puts it 0.2 to 0.7 eV under the highest, and with nitrogen can put it further. Its conduction edge passes over up to as many empty levels that are spread over fewer than ten atoms.", "run_times": ["r²SCAN and HSE06 on the channel's crystal (8 atoms): 8 s on 16 vCPUs (Intel Xeon).", "melt, quench and vibrations of the glass with PET-MAD, 6 runs (120 atoms): 1,024 to 1,135 s each on 4 vCPUs (Intel Xeon).", "r²SCAN relaxation of the glass in the DFT code, 6 runs (120 atoms): 125 to 513 s each on 16 vCPUs (AMD EPYC, Intel Xeon).", "levels of the glass in the DFT code, once with HSE06 and twice with dielectric-dependent PBE0, 6 runs (120 atoms): 179 to 343 s each on 16 vCPUs (AMD EPYC, Intel Xeon).", "melt and quench of the insulator on the channel with PET-MAD, 10 runs (300 atoms): 950 to 1,777 s each on 16 vCPUs (AMD EPYC, Intel Xeon).", "r²SCAN relaxation of the stack in the DFT code, 10 runs (396 atoms): 153 to 339 s each on 16 vCPUs (Intel Xeon)."]}